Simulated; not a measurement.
{"formula": "C16H15BrN2S2", "space_group": "P-1", "property": "refractive index and optical absorption", "method": {"name": "r²SCAN+rVV10 by independent particles, moved to HSE06's gap, without excitons, local fields, phonons or spin–orbit coupling", "program": "dft", "known_error": "In our tests on three crystals of molecules or rare-gas atoms the refractive index was 6 to 9% too high, partly because their relaxed cells are denser than the measured ones."}, "notes": ["Local fields, which are strong in a molecule or a molecular ion, would lower the index most along its bonds, and can halve the birefringence.", "The onsets rest on HSE06's gap, which is too narrow in such crystals, and leave out excitons, which lower a real edge and so take back much of that error, or reverse it. In our two tests, that gap lay 0.3 and 0.4 eV above the measured edge of absorption.", "Coordinates of k are in the reciprocal axes of the conventional cell.", "The remaining notes are on the crystal's structure and ground state.", "In a crystal of molecules, the gap in r²SCAN+rVV10 was typically 35 to 45% narrower than by G₀W₀ in our tests."], "values": {"refractive_index_at_long_wavelengths": 1.89, "electronic_permittivity": 3.58, "refractive_index_at_589_nm": 1.97, "refractive_index_at_589_nm_by_polarisation": {"at 22° from b": 1.62, "at 6° from a": 2.0, "at 29° from c": 2.25}, "birefringence_at_long_wavelengths": 0.512, "birefringence_at_589_nm": 0.635, "abbe_number": 13, "onset_of_direct_absorption_at_1_per_μm_eV": 3.63, "onset_above_band_gap_eV": 0.04, "onset_of_direct_absorption_at_10_per_μm_eV": 3.66, "direct_absorption_at_589_nm_per_μm": 0, "efficiency_of_an_ideal_solar_cell_0.5_μm_thick_by_direct_absorption_percent": 0.8}, "structure": {"cell": {"a": 7.264, "b": 7.456, "c": 14.111, "alpha": 93.76, "beta": 97.33, "gamma": 102.34}, "sites": [["C", "2i", 0.014, 0.3632, 0.1411], ["C", "2i", 0.0249, 0.2318, 0.9783], ["C", "2i", 0.0509, 0.4337, 0.2446], ["C", "2i", 0.0619, 0.9824, 0.3036], ["C", "2i", 0.0994, 0.0699, 0.3956], ["C", "2i", 0.1366, 0.6064, 0.7139], ["C", "2i", 0.1602, 0.6768, 0.9127], ["C", "2i", 0.1602, 0.8828, 0.1517], ["C", "2i", 0.209, 0.9741, 0.249], ["C", "2i", 0.2739, 0.8266, 0.0887], ["C", "2i", 0.2894, 0.5395, 0.7775], ["C", "2i", 0.2866, 0.151, 0.4379], ["C", "2i", 0.3354, 0.6417, 0.8785], ["C", "2i", 0.3948, 0.0604, 0.2909], ["C", "2i", 0.434, 0.1471, 0.3837], ["C", "2i", 0.4278, 0.6736, 0.4136], ["H", "2i", 0.0182, 0.924, 0.565], ["H", "2i", 0.0838, 0.0797, 0.7275], ["H", "2i", 0.1153, 0.5385, 0.6411], ["H", "2i", 0.1112, 0.5827, 0.2531], ["H", "2i", 0.1546, 0.3678, 0.2834], ["H", "2i", 0.1806, 0.7553, 0.7095], ["H", "2i", 0.2391, 0.3921, 0.7831], ["H", "2i", 0.3577, 0.7879, 0.4226], ["H", "2i", 0.3708, 0.561, 0.4548], ["H", "2i", 0.4025, 0.5599, 0.9281], ["H", "2i", 0.4204, 0.5568, 0.7452], ["H", "2i", 0.4045, 0.6243, 0.3378], ["H", "2i", 0.439, 0.7725, 0.8799], ["H", "2i", 0.4197, 0.7894, 0.5868], ["H", "2i", 0.5125, 0.0603, 0.2511], ["N", "2i", 0.0277, 0.1568, 0.892], ["N", "2i", 0.1536, 0.7531, 0.0049], ["S", "2i", 0.1919, 0.3134, 0.0784], ["S", "2i", 0.3183, 0.2497, 0.5569], ["Br", "2i", 0.4647, 0.1674, 0.8969]], "relaxed_in": "r²SCAN+rVV10", "starting_structure": "a measured one from the Crystallography Open Database"}, "ground_state": {"method": "r²SCAN+rVV10", "program": "dft", "energy_above_hull_meV_per_atom": 220, "magnetic_order": "none"}, "notes_on_the_results": {"notes": ["Every transition is moved up by 0.68 eV, which makes the least direct gap 3.63 eV, as in HSE06. The band gap in HSE06 is 3.59 eV, and without phonons nothing is absorbed between the two.", "The transition across r²SCAN+rVV10's least direct gap, at the zone-boundary point k = (0.5, 0, −0.5), is weak: its Kane energy 2|p|²/m is 0.80 eV, as a mean over polarisations. The first transition at that point whose mean Kane energy is 1 eV or more lies 0.30 eV higher. But absorption is strong just above that gap, so the transition across the least direct gap doesn't describe the edge.", "Some polarisation reaches 1 per μm at 3.63 eV, and at 3.94 eV all of them do, a spread of 0.31 eV. The first polarisation lies at 32° from c and the last at 29° from b, 88° apart.", "Up to 11 eV, the mean ε₂, smoothed by 0.1 eV, has peaks of 5.1 at 4.0 eV, 1.5 at 5.1 eV, 2.9 at 6.0 eV and 1.8 at 7.5 eV."]}, "run_times": {"this_property": ["HSE06 single point with band energies (72 atoms, 12 k-points, bands at 6 k-points): 30 s on 32 vCPUs (AMD EPYC).", "r²SCAN+rVV10 single point with independent-particle optics (72 atoms, 24 k-points, 12-point k-mesh for the optics, 284 bands, k·p interpolation between the k-points): 51 s on 16 vCPUs (AMD EPYC).", "r²SCAN+rVV10 single point with independent-particle optics (72 atoms, 24 k-points, 1 k-point for the optics, 102 empty bands): 37 s on 16 vCPUs (Intel Xeon).", "Together these used 39 vCPU-minutes."]}}